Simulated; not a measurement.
{"formula": "BiCuS3", "space_group": "Pnma", "property": "electric field gradients and quadrupole couplings", "method": {"name": "r²SCAN", "program": "dft", "known_error": "In our tests on 74 crystals, 83 quadrupole couplings of various elements lay typically 10% from the measured ones, and within 25% four times in five, though small ones can be far off."}, "notes": ["The gradients are for atoms at rest. Vzz is the tensor's principal value of largest size. A coupling is the size of eQVzz/h, for the isotope's tabulated quadrupole moment Q (Stone, IAEA, INDC(NDS)-0833, 2021, and for Bi arXiv:2503.19488). A site's number counts its element's sites in the structure's order. The gradients are calculated with harder PAW data than usual, which can change the gradients at elements other than Bi by about a tenth.", "Spin–orbit coupling is left out, which can move the gradients at and beside Bi. In our tests it moved some heavy elements' by next to nothing, and Bi's in Bi₂Se₃ by over half.", "The remaining notes are on the crystal's structure and ground state.", "The ground state's two gaps alone don't show whether spin–orbit coupling has inverted the bands.", "r²SCAN puts Cu's and Ag's filled d levels too high, so such a compound's gap is typically 0.6 to 1.1 eV too narrow, and can close.", "With spin–orbit coupling a gap in r²SCAN is usually too narrow, unless the bands are inverted, so it needn't be nearer the real one than the gap without."], "values": {"sites": {"Bi": {"Vzz_1e21_V_per_m2": -22.0, "asymmetry": 0.29, "Vzz_axis": "at 13° to its shortest bond (to S)", "isotope": "209Bi", "quadrupole_coupling_size_MHz": 224, "highest_NQR_line_MHz": 37.1}, "Cu": {"Vzz_1e21_V_per_m2": -5.48, "asymmetry": 0.64, "isotope": "63Cu", "quadrupole_coupling_size_MHz": 29.1, "highest_NQR_line_MHz": 15.5}, "S1": {"Vzz_1e21_V_per_m2": 7.31, "asymmetry": 0.7, "isotope": "33S", "quadrupole_coupling_size_MHz": 12.3, "highest_NQR_line_MHz": 6.61}, "S2": {"Vzz_1e21_V_per_m2": 21.2, "asymmetry": 0.3, "isotope": "33S", "quadrupole_coupling_size_MHz": 35.6, "highest_NQR_line_MHz": 18.1}}}, "structure": {"cell": {"a": 6.484, "b": 10.592, "c": 6.609}, "sites": [["Bi", "4a", 0, 0, 0], ["Cu", "4c", 0.1889, 0.25, 0.3977], ["S", "4c", 0.0471, 0.25, 0.0874], ["S", "8d", 0.08, 0.0699, 0.5824]], "relaxed_in": "r²SCAN", "starting_structure": "a calculated one from the Alexandria database"}, "ground_state": {"method": "r²SCAN", "program": "dft", "energy_above_hull_meV_per_atom": 108, "magnetic_order": "none"}, "notes_on_the_results": {"notes": ["By Löwdin's projections, Bi's p orbital along the axis of Vzz holds 0.75 electrons, and the two across it 0.72 each on average. These counts move charge from anions to cations, so they compare only between sites with like neighbours, and to about 0.03 electron. In our tests an imbalance of under 0.2 electron followed the gradient poorly."]}, "run_times": {"this_property": ["r²SCAN single point with electric field gradients (20 atoms, 90 k-points, 800 eV cutoff): 47 s on 4 vCPUs (AMD EPYC).", "r²SCAN single point (20 atoms, 90 k-points): 32 s on 4 vCPUs (AMD EPYC).", "Together these used 5.3 vCPU-minutes."]}}